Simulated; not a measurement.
{"formula": "Ca2Zn2GeSi", "space_group": "P-6m2", "property": "relaxed structure and formation energy", "method": {"name": "r²SCAN", "program": "dft", "known_error": "On alloys and other crystals with few anions or none in our tests, it missed measured formation enthalpies by 0.05 eV per atom and volumes by 1.5% on average. Its competing phases and elements may have used any of our builds. Put on one zero, their energies agreed within 0.13 meV per atom in nine of ten, but about one magnetic run in fifty ended in another state."}, "notes": ["A learned potential took the relaxation's first steps, and DFT finished it. No distortion of lower symmetry was looked for, except any that an order of spins or orbitals brings, so the crystal may be unstable against one.", "The hull is built from a list of measured and predicted phases of these elements, in the same method. Most of those were relaxed by a learned potential and then loosely by DFT, which in a few left the potential's cell as it was.", "The states at the Fermi level are averaged over about 0.1 eV.", "A label such as Zn1 counts that element's sites, in the structure's order.", "Our list of phases has no other structure of this formula, so none was compared."], "values": {"formation_energy_eV_per_atom": -0.576, "energy_above_hull_meV_per_atom": 1, "cohesive_energy_eV_per_atom": 3.19, "band_gap_eV": 0.0, "states_at_fermi_level_per_eV_per_atom": 0.12, "unenhanced_sommerfeld_coefficient_mJ_per_K2_per_mol_of_atoms": 0.27, "density_g_per_cm3": 4.04, "volume_Å3_per_atom": 21.32, "magnetic_order": "none", "dimensions_of_bonding": 3, "is_polar": false, "nearest_neighbours_Å": {"Zn–Ge": 2.44, "Zn–Si": 2.44, "Ca–Zn": 3.19}, "neighbours": {"Ca": "6 Zn (3 at 3.19 and 3 at 3.20 Å), 3 Si at 3.19 Å and 3 Ge at 3.20 Å", "Zn1": "3 Si at 2.44 Å and 6 Ca at 3.19 Å", "Zn2": "3 Ge at 2.44 Å and 6 Ca at 3.20 Å", "Ge": "3 Zn at 2.44 Å and 6 Ca at 3.20 Å", "Si": "3 Zn at 2.44 Å and 6 Ca at 3.19 Å"}, "lowest_mixture_of_other_formulas": [{"formula": "CaZnGe", "space_group": "P6_3/mmc", "share_of_atoms": 0.5, "formation_energy_eV_per_atom": -0.624, "structure_is_from": "the Materials Project"}, {"formula": "CaZnSi", "space_group": "P6_3/mmc", "share_of_atoms": 0.5, "formation_energy_eV_per_atom": -0.53, "structure_is_from": "the Materials Project"}], "energy_above_that_mixture_meV_per_atom": 1}, "structure": {"cell": {"a": 4.226, "c": 8.272}, "sites": [["Ca", "2g", 0, 0, 0.249], ["Zn", "1c", "1/3", "2/3", 0], ["Zn", "1f", "2/3", "1/3", 0.5], ["Ge", "1d", "1/3", "2/3", 0.5], ["Si", "1e", "2/3", "1/3", 0]], "relaxed_in": "r²SCAN", "before_relaxation": {"source": "a calculated one from the Open Quantum Materials Database", "space_group": "P-6m2", "cell": {"a": 4.263, "c": 8.22}, "sites": [["Ca", "2g", 0, 0, 0.2496], ["Zn", "1c", "1/3", "2/3", 0], ["Zn", "1f", "2/3", "1/3", 0.5], ["Ge", "1d", "1/3", "2/3", 0.5], ["Si", "1e", "2/3", "1/3", 0]]}}, "notes_on_the_results": {"notes": ["The formation energy is relative to fcc Ca, hcp Zn, diamond Ge and diamond Si.", "The relaxed crystal is itself among the listed phases, one from OQMD.", "No lower state came from starting with parallel spins.", "It has no gap, as the valence and conduction bands overlap, by at least 0.42 eV."]}, "run_times": {"relaxation_and_ground_state": ["The learned potential PET-MAD, first guess at the structure, which DFT may not use (6 atoms): 8 s on 4 vCPUs (AMD EPYC).", "r²SCAN single point, 5 runs (6 atoms): from 12 s (108 k-points, spin-polarised) to 16 s (405 k-points, spin-polarised, light settings) on 4 vCPUs (AMD EPYC), summing to 67 s.", "r²SCAN relaxation (6 atoms, 405 k-points, 5 steps): 21 s on 4 vCPUs (AMD EPYC).", "r²SCAN single point with band energies, 2 runs (6 atoms, 405 k-points): 12 s (bands at 12 k-points) and 19 s (bands at 158 k-points) on 4 vCPUs (AMD EPYC).", "r²SCAN single point with band energies (6 atoms, 405 k-points, bands at 442 k-points): 12 s on 16 vCPUs (AMD EPYC).", "Together these used 12 vCPU-minutes."]}}